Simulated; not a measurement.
{"formula": "Ag3Mg4F12", "space_group": "Im-3", "property": "band gap", "method": {"name": "HSE06, without phonons or spin–orbit coupling", "program": "The DFT code, with its own PAW data", "known_error": "We have no test on such magnets, and in our tests on 44 magnetic insulators of 3d metals HSE06 missed the measured gap by 0.7 eV on average."}, "notes": ["The remaining notes are on the crystal's structure and ground state.", "Without a U, r²SCAN can turn an insulating oxide or halide with moments into a metal.", "r²SCAN can give a metal moments that are too large, or that the real one lacks, and can choose the wrong order."], "caution": "The crystal's structure or ground state is in some doubt; see the notes after the results.", "values": {"band_gap_eV": 0.11, "gap_type": null, "least_direct_gap_eV": null, "sizes_of_the_largest_moments_within_atomic_spheres_μB": {"Ag": 0.26}}, "structure": {"cell": {"a": 7.762}, "sites": [["Ag", "6b", 0, 0.5, 0.5], ["Mg", "8c", 0.25, 0.25, 0.25], ["F", "24g", 0, 0.2131, 0.2924]], "relaxed_in": "r²SCAN", "starting_structure": "a calculated one from the Alexandria database"}, "ground_state": {"method": "r²SCAN", "program": "dft", "energy_above_hull_meV_per_atom": 22, "band_gap_eV": 0.0, "magnetic_order": "ferromagnetic", "kind_of_order_is_decided_in_this_method": false}, "notes_on_the_results": {"notes": ["By itself the majority spin has a gap of 5.32 eV, and the minority spin one of 0.11.", "The band edges were sought over the whole zone, but the least direct gap wasn't.", "HSE06's state is the lowest that the DFT code found in a search among other orbitals, spin states and valences, in the ground state's cell and magnetic order.", "It lies 2.1 meV per atom below the state that HSE06 reaches without a search, which has no gap.", "Its electrons have less symmetry than the structure, which wasn't relaxed in that state.", "A distortion would probably widen the gap.", "The search can miss a lower state, and doesn't try orders of the charges or orbitals that need a larger cell.", "The gap is from a k-mesh of 64 points, and changes by under 1% on one of 216.", "The remaining notes are on the crystal's structure and ground state.", "The magnetic order is undecided, since the lowest states are too close to rank with confidence."]}, "run_times": {"this_property": ["HSE06 single point (19 atoms, 4×4×4 k-mesh, spin-polarised): 37 s on 16 vCPUs (Intel Xeon).", "HSE06 search for a lower state of the electrons (19 atoms, 4×4×4 k-mesh, spin-polarised): 19 min on 16 vCPUs (Intel Xeon).", "HSE06 single point with a search for the band edges (19 atoms, 4×4×4 k-mesh, spin-polarised): 1.7 min on 16 vCPUs (Intel Xeon).", "HSE06 single point with a search for the band edges, on a denser k-mesh (19 atoms, 6×6×6 k-mesh, spin-polarised): 5.4 min on 16 vCPUs (Intel Xeon).", "Together these used 7.0 vCPU-hours."]}}